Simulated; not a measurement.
{"formula": "CdIn2I2Cl2", "space_group": "C2/m", "property": "band gap", "method": {"name": "HSE06, without phonons or spin–orbit coupling, but for the values that name the coupling", "program": "dft", "known_error": "In our tests on 31 oxides and halides of Zn, Cd, Ga, In, Ge, Sn or Sb, HSE06's gap was nearly always narrower than the measured one, by 0.55 eV on average."}, "notes": ["HSE06's band edges were sought on its k-mesh, at points where the ground state's bands lie at or near their edges, and where its own levels pointed to a narrower gap. So a place that symmetry doesn't fix is usually taken from those bands, and is only rough.", "The change that spin–orbit coupling makes to the gap is from HSE06 made self-consistent with it.", "Coordinates of k are in the reciprocal axes of the conventional cell."], "structure": {"cell": {"a": 14.882, "b": 4.296, "c": 8.741, "beta": 124.93}, "sites": [["Cd", "2a", 0, 0, 0], ["In", "4i", 0.1373, 0, 0.5708], ["I", "4i", 0.4363, 0, 0.1603], ["Cl", "4i", 0.2001, 0, 0.3043]], "relaxed_in": "r²SCAN+rVV10", "starting_structure": "a calculated one from the Alexandria database"}, "values": {"band_gap_eV": 2.76, "gap_type": "indirect", "valence_top_at": "near k = (0.05, 0.24, 0.04)", "conduction_bottom_at": "near k = (0, 0.31, 0.02)", "least_direct_gap_eV": 2.79, "least_direct_gap_at": "near k = (0, 0.31, 0.02)", "band_gap_with_spin_orbit_eV": 2.72, "least_direct_gap_with_spin_orbit_eV": 2.77}, "ground_state": {"method": "r²SCAN+rVV10", "program": "dft", "energy_above_hull_meV_per_atom": 38, "band_gap_eV": 2.31, "band_gap_with_spin_orbit_eV": 2.28, "magnetic_order": "none"}, "notes_on_the_results": {"notes": ["At their nearest, the two edges' k-points lie 0.12 Å⁻¹ apart."]}, "run_times": {"this_property": ["HSE06 single point with band energies, 2 runs (7 atoms): 8 s (24 k-points, bands at 4 k-points) and 13 s (54 k-points, bands at 10 k-points) on 16 vCPUs (AMD EPYC).", "HSE06+SOC single point with band energies (7 atoms, 24 k-points, bands at 4 k-points): 49 s on 16 vCPUs (AMD EPYC).", "Together these used 19 vCPU-minutes."]}}